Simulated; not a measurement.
{"material": "amorphous Ge₄₁Sb₇Se₂₈S₂₄", "nominal_atomic_percent": {"Ge": 41.0, "S": 24.0, "Sb": 7.0, "Se": 28.0}, "how_its_cells_were_made": "A learned potential (a NEP) cooled 6 melts of about 100 atoms (starting temperature 1200 K) at 0.7 K/ps, under 0.3 GPa, and another, PET-MAD, annealed them. VASP, in r²SCAN+rVV10 without spin, then relaxed each glass's atoms and volume at 0 K. The melts were cooled under a load, which was chosen to bring six trial glasses near their measured densities. So fast a quench leaves more disorder than a real glass has, and the composition may really crystallise or unmix.", "cell": "Number 3 of 6. One cell's values scatter about the glass's.", "atoms_in_the_cell": {"Ge": 41, "S": 24, "Sb": 6, "Se": 28}, "structure": {"method": "A learned potential's quench, last relaxed in r²SCAN+rVV10 by our DFT code.", "cubic_cell_side_angstrom": 13.774, "positions_angstrom": {"Ge": [[7.48, 13.58, 0.79], [7.47, 2.5, 3.08], [11.96, 13.69, 5.44], [4.47, 7.43, 9.11], [9.34, 5.62, 7.64], [0.87, 4.05, 5.51], [10.8, 2.19, 8.34], [13.42, 9.92, 6.38], [1.14, 5.47, 8.78], [4.48, 2.3, 11.52], [7.85, 4.22, 0.22], [7.7, 10.18, 12.01], [3.99, 3.02, 1.4], [1.91, 1.3, 10.19], [8.55, 3.12, 10.35], [2.17, 9.62, 2.82], [5.74, 12.96, 10.92], [2.78, 9.72, 12.6], [3.34, 13.12, 7.21], [11.07, 10.33, 5.45], [11.86, 2.36, 6.03], [6.27, 10.53, 8.49], [0.55, 5.7, 2.3], [12.39, 1.43, 11.72], [1.97, 12.85, 0.12], [9.21, 13.61, 12.76], [0.78, 7.19, 12.58], [0.53, 7.71, 5.08], [4.96, 11.94, 3.48], [8.39, 12.88, 2.99], [8.72, 7.4, 13.0], [0.9, 11.78, 10.86], [13.53, 9.07, 8.95], [11.71, 9.7, 12.36], [6.94, 9.52, 0.74], [10.76, 12.24, 2.29], [7.31, 3.27, 6.41], [11.09, 12.09, 13.51], [9.16, 2.34, 12.66], [4.1, 12.04, 1.17], [9.25, 8.89, 6.35]], "S": [[10.28, 12.35, 6.04], [9.72, 5.5, 13.14], [3.81, 9.73, 1.07], [1.01, 13.41, 9.11], [9.33, 4.36, 5.82], [0.16, 3.74, 3.39], [5.94, 12.24, 13.6], [9.2, 8.61, 11.18], [3.23, 0.42, 11.82], [4.12, 3.88, 13.0], [2.96, 7.36, 12.28], [11.36, 2.9, 12.95], [3.88, 10.2, 4.39], [4.96, 9.11, 7.33], [2.55, 7.06, 7.87], [11.42, 10.31, 3.23], [1.85, 10.02, 9.43], [12.93, 13.41, 12.97], [6.49, 1.4, 11.45], [6.16, 1.61, 1.41], [7.07, 11.23, 3.8], [13.06, 7.26, 3.24], [10.62, 7.43, 7.44], [11.3, 0.64, 9.95]], "Sb": [[6.69, 5.57, 7.98], [2.72, 10.36, 6.95], [3.19, 6.8, 4.8], [1.43, 0.27, 3.68], [8.98, 6.69, 3.06], [6.36, 6.05, 2.1]], "Se": [[9.38, 8.68, 1.18], [6.8, 4.77, 10.41], [6.36, 7.39, 13.23], [6.13, 4.16, 4.06], [8.59, 10.3, 8.21], [5.65, 9.84, 10.7], [4.04, 0.07, 4.68], [0.22, 12.34, 5.83], [7.59, 7.9, 4.97], [3.18, 4.31, 5.56], [8.04, 0.84, 4.65], [10.58, 4.44, 9.44], [2.85, 6.28, 2.24], [12.32, 10.91, 10.23], [9.37, 3.34, 2.05], [2.02, 1.36, 1.21], [11.96, 0.39, 3.05], [13.62, 5.39, 0.04], [5.72, 12.79, 8.03], [8.41, 1.71, 8.38], [0.38, 9.36, 13.54], [3.61, 2.76, 9.32], [8.33, 12.32, 10.89], [13.4, 5.82, 6.59], [0.47, 2.15, 6.8], [0.97, 11.85, 2.33], [0.45, 2.81, 11.21], [13.35, 6.95, 10.52]]}}, "density": {"method": "The volume that VASP's r²SCAN+rVV10 gave after the learned potential's quench.", "known_error": "It was about 4% under the measured density in 32 chalcogenide glasses and films.", "g_per_cm3": 4.25}, "thermal_conductivity": {"method": "Calculated by the harmonic theory of Allen and Feldman, in r²SCAN+rVV10 without spin, by our plane-wave PAW DFT code. That relaxed the cell's atoms again at its volume, to 0.003 eV/Å, and found its force constants by perturbation theory, at 300 eV and Γ. They were interpolated to 4×4×4 wavevectors, with the long-ranged forces of the Born charges. A mode's diffusivity sums its couplings to the others by the heat flux, and we gave that sum's delta function a Gaussian's standard deviation of 0.47 meV, which is four spacings of the lower half of the modes. The modes have Bose–Einstein statistics, and the structure is frozen at every temperature. Anharmonicity, the long free paths of sound waves, any electrons' heat and a film's interfaces are left out.", "known_error": "It usually reads low, and it failed its check on changes. For about 35 chalcogenide glasses and films at room temperature, it gave a median of about 0.75 of the measured value, and 0.6 to 1.15 for eight in ten. Most bulk selenides read about 0.7, as did Ge₂Sb₂Te₅, the best-measured film, while one laboratory's films and two Te-rich glasses mostly read high. It followed the changes among bulk Ge–Ga–Se glasses, but among like tellurides it did worse than assuming none. Other temperatures are unchecked, and many such glasses soften or crystallise below 600 K.", "at_300_k_w_per_m_k": 0.196, "along_x_y_and_z_at_300_k_w_per_m_k": [0.192, 0.177, 0.221], "by_temperature_w_per_m_k": {"100 K": 0.17, "150 K": 0.185, "200 K": 0.191, "250 K": 0.194, "300 K": 0.196, "400 K": 0.198, "500 K": 0.199, "600 K": 0.2}}, "dielectric_response": {"method": "Perturbation theory in r²SCAN+rVV10 by our DFT code, on one shifted k-point, with the ions' part from the harmonic modes at Γ. One soft mode can dominate that part in a cell.", "known_error": "These weren't checked against measurements, and defect levels in a quenched cell's gap can inflate them. In 99 chalcogenide cells the electronic constant was a median 6% above that of a method in VASP, and the static one 9%. In this cell, the program warned that the k-points may be too few for this response.", "electronic_dielectric_constant": 10.9, "static_dielectric_constant": 23.2, "mean_born_charges_e": {"Ge": 2.18, "S": -2.04, "Sb": 1.84, "Se": -1.84}}, "run_times": ["r²SCAN+rVV10 relaxation, perturbation theory with a field and Allen–Feldman sums in our DFT code (99 atoms): 649 s on 16 vCPUs (AMD EPYC)."]}